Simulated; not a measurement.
{"formula": "C16H14Br2N2O2", "space_group": "P2_1/c", "property": "effective masses", "method": {"name": "r²SCAN+rVV10 without spin–orbit coupling or phonons, as the bare bands' conductivity masses, averaged over each edge's carriers at 300 K", "program": "The DFT code and BoltzTraP2 26.3.1"}, "notes": ["A carrier's mass is the harmonic mean over directions.", "The distance to the next band is the least at one k-point, among the states within 0.1 eV of the edge.", "A density-of-states mass gives the effective density of states at 300 K, and can lie under the conductivity mass where a band isn't parabolic.", "Coordinates of k are in the reciprocal axes of the conventional cell.", "The remaining notes are on the crystal's structure and ground state.", "In a crystal of molecules, the gap in r²SCAN+rVV10 was typically 35 to 45% narrower than by G₀W₀ in our tests."], "caution": "Some of these results are doubtful; see the notes after them.", "structure": {"cell": {"a": 16.346, "b": 4.755, "c": 9.57, "beta": 96.44}, "sites": [["C", "4e", 0.0298, 0.1045, 0.0373], ["C", "4e", 0.0849, 0.5296, 0.6564], ["C", "4e", 0.1979, 0.6428, 0.9239], ["C", "4e", 0.2044, 0.0766, 0.329], ["C", "4e", 0.2646, 0.7116, 0.0208], ["C", "4e", 0.2776, 0.2299, 0.3348], ["C", "4e", 0.3373, 0.5609, 0.0225], ["C", "4e", 0.3443, 0.1626, 0.4315], ["H", "4e", 0.0021, 0.7822, 0.4208], ["H", "4e", 0.0686, 0.1981, 0.9634], ["H", "4e", 0.1356, 0.1436, 0.6966], ["H", "4e", 0.1414, 0.7606, 0.9208], ["H", "4e", 0.2602, 0.616, 0.5934], ["H", "4e", 0.2824, 0.0976, 0.7623], ["H", "4e", 0.401, 0.2814, 0.4345], ["O", "4e", 0.0816, 0.718, 0.1842], ["N", "4e", 0.1396, 0.1506, 0.2263], ["Br", "4e", 0.4287, 0.6667, 0.1526]], "relaxed_in": "r²SCAN+rVV10", "starting_structure": "a measured one from the Crystallography Open Database"}, "values": {"electron_mass_mₑ": 2.7, "electron_masses_by_direction_mₑ": {"along b": 1.2, "at 17° from the normal to the bc plane": 6.4, "at 17° from c": 11}, "electron_density_of_states_mass_mₑ": 3.8, "effective_density_of_conduction_states_at_300_K_per_cm3": 1.9e+20, "conduction_bottom_at": "zone-boundary point k = (0.5, 0, 0)", "distance_to_the_next_conduction_band_eV": 0.0, "hole_mass_mₑ": 5.6, "hole_masses_by_direction_mₑ": {"at 27° from the normal to the ab plane": 3.1, "along b": 6.7, "at 2° from [10−1]": 14}, "hole_density_of_states_mass_mₑ": 4.5, "effective_density_of_valence_states_at_300_K_per_cm3": 2.4e+20, "valence_top_at": "zone-boundary point k = (0.5, 0, 0)", "distance_to_the_next_valence_band_eV": 0.0}, "ground_state": {"method": "r²SCAN+rVV10", "program": "dft", "energy_above_hull_meV_per_atom": 246, "magnetic_order": "none"}, "notes_on_the_results": {"notes": ["The remaining notes are on the crystal's structure and ground state.", "Its volume ends 7% smaller than in the measured structure from which it began. The calculation leaves out thermal and zero-point expansion."], "on_the_method": {"known_error": "We have no test on crystals of molecules or on bands as narrow as its holes', whose masses depend strongly on the functional, and whose real carriers often hop as small polarons."}}, "run_times": {"this_property": ["r²SCAN+rVV10 single point with band energies, 6 runs (72 atoms, 16 k-points): from 12 s (bands at 1 k-point) to 2.1 min (bands at 320 k-points) on 16 vCPUs (Intel Xeon), summing to 6.3 min.", "BoltzTraP2, band interpolation and Boltzmann transport (72 atoms, 10 bands, 419 irreducible k-points): 4 s on 4 vCPUs (AMD EPYC).", "Together these used 1.7 vCPU-hours."]}}